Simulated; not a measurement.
{"material": "AlN with In on 41.7% of the cation sites, stress-free", "series": ["AlN with 20 X on cation sites, in a cell of 48 formula units, stress-free: the element X changes", "AlN with n In on cation sites, in a cell of 48 formula units, stress-free: the number n changes"], "method": "Plane-wave PAW DFT in our DFT code, with static nuclei, in a neutral periodic cell of 48 formula units, Al28In20N48. Structures were searched with the learned potential PET-MAD, which also proposed the steps, and relaxed on r²SCAN+rVV10's forces at the k-point (¼, ¼, ¼). Values in r²SCAN, PBEsol and LDA are each relaxed again in that functional, on its own lattice, and HSE06's are single points on the r²SCAN+rVV10 structures. Energies, gaps and charges are taken on four k-points that include Γ, after a search for lower electronic states, which also tries spin in the main method, and in the others if the gap is narrow. A gap is between the last filled and the first empty level there, a defect's included. The smooth cutoff is centred at 570 eV, or 510 eV in HSE06. The cell's size and c/a are free, and it keeps its hexagonal shape. The cations are in one fixed quasi-random arrangement. VASP 6.6.1 repeated the r²SCAN+rVV10 points at (¼, ¼, ¼) and 600 eV. Coordinations are Hoppe's effective ones, with their weighted bond lengths. The dopants' and vacancies' sites aren't searched again in the reversed state, so it can differ in energy. Uniform reversal is a climbing elastic band on which the columns of atoms along c are held in step. The atoms are otherwise free. A barrier is its top over the starting state. That top wasn't tested for a second unstable direction, so a lower way may lie beside it. The polarisation is half the charge that a reversal moves along c, by Berry phases. Those phases, and the images' and the reversed state's energies, are at (¼, ¼, ¼). The steepest slope is the field along c at which the band's own path would run downhill throughout. Nothing is relaxed in a field, so it only estimates the intrinsic coercive field. Real films switch by nuclei and moving walls, at lower fields. The free path holds no atoms, and its barrier depends on the cell's size. It was searched with PET-MAD, on which its way between the saddles rests. The other methods have only the saddle that is highest in the main one.", "known_errors": ["The checks against measurements give mean differences, for r²SCAN+rVV10 unless another method is named. Our marks were set beforehand. A value's is in brackets, and changes between compositions or stresses have to be within 50% of their size, with 80% going the right way.", "The polarisation, against the remanent one of AlScN, AlBN, AlYN, AlGdN, GaScN and ZnMgO films: 7% off on 15 values (mark 10%); the changes are 37% off; 6 of 6 go the right way. This met our marks.", "The steepest slope of a uniform reversal's energy against its polarisation, in stress-free cells, against alloy films' coercive fields: 4.0 times as large on 9 values (mark 50%). This missed our marks. In clamped AlScN it's 6 times. Films switch by nuclei and moving walls.", "That slope's relative changes, against those of coercive fields: the changes are 39% off; 12 of 14 go the right way. This met our marks.", "Barriers have no measured values. Other dopants weren't checked, nor the effects of vacancies.", "VASP's r²SCAN+rVV10 differs by 1% on 6 barriers (of 228 meV per formula unit on average).", "In undoped crystals, on 24 barriers (of 409 meV per formula unit on average), the differences from the RPA are 3% for r²SCAN+rVV10, 4% for r²SCAN, 8% for PBEsol, 4% for LDA and 2% for HSE06.", "The free path is searched twice, the second time harder, and the lower sound one is kept. ", "Our DFT code warns that the Berry phases' mesh is coarse, but 2×2×4 k-points changed 7 polarisations by 0.2% at most.", "Another quasi-random arrangement of the dopants changed 12 uniform barriers by 4% on average, and 19 meV per formula unit at most."], "starting_state": {"r²SCAN+rVV10": {"a_A": 3.277, "c_A": 5.288, "c_over_a": 1.614, "mean_u": 0.3793, "least_and_most_buckling_of_a_column_A": [0.47, 0.77], "volume_per_cation_site_A3": 24.6, "by_element": {"Al": {"coordination": 4.0, "bond_A": 1.914, "bader_charge_e": 2.49}, "In": {"coordination": 4.0, "bond_A": 2.131, "bader_charge_e": 1.55}, "N": {"coordination": 3.6, "bond_A": 1.972, "bader_charge_e": -2.1}}}, "gap_eV": {"r²SCAN+rVV10": 2.12, "HSE06": 2.88}}, "uniform_reversal": {"by the layered hexagonal structure": {"motion": "Each buckled layer flattens, and buckles the other way.", "barrier_meV_per_formula_unit": {"r²SCAN+rVV10": 347.3, "r²SCAN": 356.2, "PBEsol": 321.3, "LDA": 329.7, "HSE06": 353.3, "r²SCAN+rVV10 in VASP": 350.3}, "polarisation_uC_per_cm2": {"r²SCAN+rVV10": 123.4, "r²SCAN": 123.0, "PBEsol": 123.3, "LDA": 125.6}, "steepest_slope_as_a_field_there_and_back_MV_per_cm": {"r²SCAN+rVV10": [35.4, 35.9], "r²SCAN": [36.2, 36.4], "PBEsol": [32.9, 33.6], "LDA": [34.1, 34.7]}, "reversed_state's_energy_meV_per_formula_unit": {"r²SCAN+rVV10": -1.4, "r²SCAN": -1.3, "PBEsol": -1.2, "LDA": -1.3}, "r²SCAN+rVV10": {"anions'_mean_travel_against_the_cations_A": 1.276, "effective_charge_of_an_anion_over_that_travel_e": -2.97, "images": {"charge_switched_uC_per_cm2": [0.0, 7.3, 17.5, 32.5, 54.8, 85.8, 124.2, 162.1, 192.8, 214.8, 229.6, 239.6, 246.9], "energy_meV_per_formula_unit": [0.0, 20.5, 74.3, 152.1, 241.7, 317.7, 347.8, 317.9, 241.5, 151.2, 72.9, 19.3, -1.4], "largest_force_left_eV_per_A": 0.03}}, "top": {"r²SCAN+rVV10": {"a_A": 3.463, "c_A": 4.558, "c_over_a": 1.316, "mean_u": 0.5007, "least_and_most_buckling_of_a_column_A": [-0.01, 0.0], "volume_per_cation_site_A3": 23.67, "by_element": {"Al": {"coordination": 4.1, "bond_A": 1.96, "bader_charge_e": 2.5}, "In": {"coordination": 4.4, "bond_A": 2.161, "bader_charge_e": 1.63}, "N": {"coordination": 4.0, "bond_A": 2.023, "bader_charge_e": -2.14}}}, "gap_eV": {"r²SCAN+rVV10": 1.67, "HSE06": 2.41}}}}, "lowest_free_path_found": {"search": "PET-MAD relaxed 10 paths, towards 1 reversed state. The one that was kept, by its r²SCAN+rVV10 top, began as the route by the layered hexagonal structure, taken by single columns. It has 19 high summits in PET-MAD, of which r²SCAN+rVV10 refined 1.", "barrier_meV_per_formula_unit": {"r²SCAN+rVV10": 95.3, "r²SCAN": 89.1, "PBEsol": 91.5, "LDA": 96.8, "HSE06": 86.8, "r²SCAN+rVV10 in VASP": 95.4}, "r²SCAN+rVV10": {"barrier_eV_per_cell": 4.57, "barrier_over_the_lowest_uniform_one": 0.27, "columns_at_the_top": {"under a fifth of the way": 7, "on their way": 1, "over four fifths of the way": 16}}, "top": {"r²SCAN+rVV10": {"a_A": 3.287, "c_A": 5.386, "c_over_a": 1.638, "mean_u": 0.5448, "least_and_most_buckling_of_a_column_A": [-0.81, 0.79], "volume_per_cation_site_A3": 25.2, "by_element": {"Al": {"coordination": 3.9, "bond_A": 1.906, "bader_charge_e": 2.49}, "In": {"coordination": 4.0, "bond_A": 2.131, "bader_charge_e": 1.56}, "N": {"coordination": 3.6, "bond_A": 1.966, "bader_charge_e": -2.1}}}, "gap_eV": {"r²SCAN+rVV10": 1.71, "HSE06": 2.48}}}, "changes": {"from": "AlN, stress-free", "the barrier to uniform reversal by the layered hexagonal structure, in meV per formula unit": {"r²SCAN+rVV10": 121.1, "r²SCAN": 121.4, "PBEsol": 126.8, "LDA": 135.6, "HSE06": 129.7, "methods_agree_on_the_sign": "yes"}, "the barrier on the lowest free path found, in meV per formula unit": {"r²SCAN+rVV10": 0.3, "r²SCAN": -2.3, "PBEsol": -1.0, "LDA": 0.8, "HSE06": -5.2, "methods_agree_on_the_sign": "too close to tell"}, "the polarisation that reverses by the layered hexagonal structure, in μC/cm²": {"r²SCAN+rVV10": -11.6, "r²SCAN": -11.7, "PBEsol": -10.5, "LDA": -10.4, "methods_agree_on_the_sign": "yes"}}, "r²SCAN+rVV10_structure_at_the_top_by_the_layered_hexagonal_structure": {"cell_A": [[10.39, 0.0, 0.0], [0.0, 11.997, 0.0], [0.0, 0.0, 9.116]], "fractional_positions": {"Al": "0.9969 0.0076 0.9548; 0.1579 0.2437 0.9570; 0.9931 0.0046 0.4836; 0.1579 0.2479 0.4812; 0.9948 0.1660 0.7129; 0.1530 0.4109 0.7132; 0.9965 0.6731 0.2307; 0.1558 0.9230 0.2276; 0.9919 0.4986 0.4825; 0.9916 0.6662 0.7116; 0.1579 0.9216 0.7130; 0.3328 0.1698 0.2260; 0.5055 0.4132 0.2257; 0.5067 0.2490 0.4707; 0.5080 0.7509 0.9609; 0.5057 0.9209 0.2247; 0.5092 0.9161 0.7146; 0.8360 0.2501 0.9474; 0.6758 0.0009 0.4791; 0.8350 0.2500 0.4867; 0.6753 0.1622 0.7087; 0.8337 0.4155 0.7120; 0.6697 0.4999 0.9562; 0.8378 0.9143 0.2388; 0.6753 0.4972 0.4822; 0.8352 0.7492 0.4799; 0.6753 0.6676 0.7163; 0.8368 0.9166 0.7036", "In": "0.0001 0.1583 0.2210; 0.1614 0.4109 0.2239; 0.9931 0.4938 0.9634; 0.1604 0.7604 0.9690; 0.1546 0.7552 0.4715; 0.3342 0.9981 0.9718; 0.5041 0.2497 0.9686; 0.3353 0.0054 0.4690; 0.3306 0.1648 0.7169; 0.5065 0.4149 0.7164; 0.3321 0.4961 0.9688; 0.3333 0.6722 0.2187; 0.3314 0.4885 0.4707; 0.5128 0.7522 0.4730; 0.3311 0.6725 0.7196; 0.6754 0.9985 0.9639; 0.6677 0.1621 0.2249; 0.8317 0.4192 0.2235; 0.8303 0.7545 0.9660; 0.6711 0.6672 0.2213", "N": "0.9931 0.9872 0.2286; 0.1746 0.2386 0.2259; 0.9949 0.1657 0.4857; 0.1441 0.4064 0.4817; 0.9979 0.0027 0.7107; 0.1497 0.2509 0.7134; 0.9958 0.1671 0.9496; 0.1606 0.3981 0.9560; 0.9996 0.5180 0.2387; 0.1494 0.7612 0.2224; 0.9840 0.6581 0.4838; 0.1508 0.9316 0.4661; 0.9959 0.5000 0.7082; 0.1448 0.7624 0.7184; 0.9970 0.6630 0.9601; 0.1492 0.9339 0.9752; 0.3386 0.0013 0.2227; 0.4900 0.2528 0.2348; 0.3317 0.1865 0.4656; 0.5210 0.4091 0.4657; 0.3318 0.9805 0.7184; 0.5162 0.2379 0.7039; 0.3198 0.1755 0.9782; 0.5165 0.4233 0.9772; 0.3461 0.4915 0.2217; 0.5044 0.7676 0.2080; 0.3335 0.6679 0.4713; 0.5171 0.9270 0.4809; 0.3152 0.4891 0.7183; 0.5202 0.7557 0.7263; 0.3454 0.6770 0.9668; 0.5064 0.9070 0.9589; 0.6725 0.9841 0.2367; 0.8361 0.2504 0.2210; 0.6741 0.1647 0.4805; 0.8327 0.4122 0.4870; 0.6745 0.9995 0.7067; 0.8343 0.2496 0.7132; 0.6830 0.1713 0.9526; 0.8171 0.4069 0.9493; 0.6552 0.4957 0.2243; 0.8465 0.7583 0.2394; 0.6849 0.6568 0.4818; 0.8362 0.9161 0.4809; 0.6823 0.5080 0.7153; 0.8330 0.7539 0.7075; 0.6584 0.6581 0.9566; 0.8518 0.9240 0.9629"}}, "run_times": ["one route's r²SCAN+rVV10 relaxations and elastic bands in our DFT code, with starts and steps from PET-MAD (96 atoms): 715 s on 4 vCPUs (AMD EPYC).", "a search for paths with PET-MAD, and its r²SCAN+rVV10 saddles in our DFT code (96 atoms): 2,665 s on 8 vCPUs (AMD EPYC).", "a search for paths with PET-MAD, and its r²SCAN+rVV10 saddles in our DFT code (96 atoms): 4,083 s on 16 vCPUs (AMD EPYC).", "r²SCAN+rVV10 single points in our DFT code, with a search for lower electronic states and Bader charges (96 atoms): 205 s on 16 vCPUs (AMD EPYC).", "the phases, bands and saddle relaxed again in r²SCAN, in our DFT code, with steps from PET-MAD (96 atoms): 677 s on 8 vCPUs (AMD EPYC).", "r²SCAN single points in our DFT code, with a search for lower electronic states (96 atoms): 77 s on 16 vCPUs (AMD EPYC).", "the phases, bands and saddle relaxed again in PBEsol, in our DFT code, with steps from PET-MAD (96 atoms): 476 s on 8 vCPUs (AMD EPYC).", "PBEsol single points in our DFT code, with a search for lower electronic states (96 atoms): 60 s on 16 vCPUs (AMD EPYC).", "the phases, bands and saddle relaxed again in LDA, in our DFT code, with steps from PET-MAD (96 atoms): 373 s on 8 vCPUs (AMD EPYC).", "LDA single points in our DFT code, with a search for lower electronic states (96 atoms): 44 s on 16 vCPUs (AMD EPYC).", "HSE06 single points in our DFT code, with a search for lower electronic states (96 atoms): 36 s on one H200.", "r²SCAN+rVV10 single points in our DFT code, with a search for lower electronic states and Berry phases (96 atoms): 132 s on 8 vCPUs (AMD EPYC).", "r²SCAN single points in our DFT code, with a search for lower electronic states and Berry phases (96 atoms): 102 s on 16 vCPUs (AMD EPYC).", "PBEsol single points in our DFT code, with a search for lower electronic states and Berry phases (96 atoms): 71 s on 16 vCPUs (AMD EPYC).", "LDA single points in our DFT code, with a search for lower electronic states and Berry phases (96 atoms): 71 s on 16 vCPUs (AMD EPYC)."]}